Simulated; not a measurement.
{"series": "the reactions of one O vacancy (at O153, a vacancy of O) in a stack of SiO₂ on strained Si₀.₇₅Ge₀.₂₅(001), by the reagent", "what_changes": "the reagent", "about": "These values are gathered from the members' own records, and the series may have further members that aren't given here. A pair of members is compared in the methods that have both. The methods disagree on it if two put it in opposite orders, each by more than any stated margin, and it's otherwise too close to tell if one is within that margin. Signs are counted likewise. A percentage is null where the mean size is within the margin. Agreement between methods doesn't show that they're right.", "quantities": [{"quantity": "the barrier from the start, in eV", "methods_and_checks": [{"for": ["H that leaves"], "about": "Plane-wave PAW DFT, with waves that fade out about a cutoff of 510 eV and end at 561, the one k-point (¼, ¼, ¼) and 0.01 eV of Gaussian smearing. A learned potential proposed each route, and r²SCAN and HSE06 each relaxed its ends and its elastic band, unless a member's note says otherwise. The other hybrids are single points on HSE06's path, and the other functionals on r²SCAN's. Each member has its own lowest route, so the partner atoms can differ, as well as what the series changes. A route has a start and an end. Each is this route's own local minimum, with the reactants or the products side by side, and their lowest form can lie well under it. Against 10 measured activation energies of H₂'s reaction with dangling bonds and of the H's loss, with zero-point terms, HSE06 was 0.35 eV off on average (16% of their size). That missed our marks, but beat predicting no change between like cases. The others' mean misses were: HISS 0.36 eV (17%), r²SCAN 0.39 eV (18%). At the Si and Ge of a channel, its barriers counted from H₂ in the gas were on average 0.33 eV too low (21%), and its energies to free an H atom 0.48 eV too high (18%). Some of the measured barriers count from H₂ dissolved in the oxide, which could move that first error by 0.1 eV (6%) either way. Those are all in Si, SiGe, SiC or SiO₂, and no other material's, passivant's or step's energy was checked. On SiO₂ on strained Si₀.₇₅Ge₀.₂₅(001): The disorder of so small a cell leaves a built-in field of about 0.5 V/nm in the film, in HSE06, which shifts its levels with depth. The alloy's order has two planes of pure Si and two of half Ge in turn, which a trend with depth will follow. The three planes beside interface 2 have no Ge."}, {"for": ["HCl", "HF", "H₂", "H₂O", "NH₃", "an H atom"], "about": "Plane-wave PAW DFT, with waves that fade out about a cutoff of 510 eV and end at 561, the one k-point (¼, ¼, ¼) and 0.01 eV of Gaussian smearing. A learned potential proposed each route, and r²SCAN and HSE06 each relaxed its ends and its elastic band, unless a member's note says otherwise. The other hybrids are single points on HSE06's path, and the other functionals on r²SCAN's. Each member has its own lowest route, so the partner atoms can differ, as well as what the series changes. A route has a start and an end. Each is this route's own local minimum, with the reactants or the products side by side, and their lowest form can lie well under it. A site alone was relaxed once from the clean stack's structure, with no search for lower forms. Against 10 measured activation energies of H₂'s reaction with dangling bonds and of the H's loss, with zero-point terms, HSE06 was 0.35 eV off on average (16% of their size). That missed our marks, but beat predicting no change between like cases. The others' mean misses were: HISS 0.36 eV (17%), r²SCAN 0.39 eV (18%). At the Si and Ge of a channel, its barriers counted from H₂ in the gas were on average 0.33 eV too low (21%), and its energies to free an H atom 0.48 eV too high (18%). Some of the measured barriers count from H₂ dissolved in the oxide, which could move that first error by 0.1 eV (6%) either way. Those are all in Si, SiGe, SiC or SiO₂, and no other material's, passivant's or step's energy was checked. On SiO₂ on strained Si₀.₇₅Ge₀.₂₅(001): The disorder of so small a cell leaves a built-in field of about 0.5 V/nm in the film, in HSE06, which shifts its levels with depth. The alloy's order has two planes of pure Si and two of half Ge in turn, which a trend with depth will follow. The three planes beside interface 2 have no Ge."}], "members": [{"member": "H that leaves", "note": "The step is Si–H–Si → Si–Si + H on a nearby anion, in a cell of charge +1. In r²SCAN another route's end, with the products placed otherwise, lies 0.29 eV under this one's, so the barrier from there is that much higher.", "HSE06": 2.46, "HISS": 2.76, "r²SCAN": 2.46}, {"member": "HCl", "note": "The step is Si–Si + HCl → Si–Cl + H–Si. In HSE06 and r²SCAN the program warned that an end may lie above its minimum, which would make the barrier from it too low. In HSE06 and r²SCAN an atom over 5 Å away moves by over 0.4 Å between the ends, so the energies may include a change in the stack itself. In HSE06 the path passes a well of at least 0.64 eV, so it is more than one step, and only one of its tops was climbed. In r²SCAN the path passes a well of at least 0.56 eV, so it is more than one step, and only one of its tops was climbed. In r²SCAN another route's start, with the reactants placed otherwise, lies 0.05 eV under this one's, so the barrier from there is that much higher.", "HSE06": 1.39, "HISS": 1.43, "r²SCAN": 1.31, "r²SCAN+rVV10": 1.33, "RPBE": 1.49}, {"member": "HF", "note": "The step is Si–Si + HF → Si–F + H–Si. In HSE06 the program warned that an end may lie above its minimum, which would make the barrier from it too low. In r²SCAN another route's start, with the reactants placed otherwise, lies 0.24 eV under this one's, so the barrier from there is that much higher.", "HSE06": 1.3, "HISS": 1.35, "r²SCAN": 1.21, "r²SCAN+rVV10": 1.23, "RPBE": 1.28}, {"member": "H₂", "note": "The step is Si–Si + H₂ → Si–H + H–Si.", "HSE06": 1.7, "HISS": 1.8, "r²SCAN": 1.67, "r²SCAN+rVV10": 1.69, "RPBE": 1.75}, {"member": "H₂O", "note": "The step is Si–Si + H₂O → Si–OH + H–Si.", "HSE06": 1.35, "HISS": 1.19, "r²SCAN": 1.41, "r²SCAN+rVV10": 1.41, "RPBE": 2.07}, {"member": "NH₃", "note": "The step is Si–Si + NH₃ → Si–NH₂ + H–Si. In HSE06 and r²SCAN the program warned that an end may lie above its minimum, which would make the barrier from it too low. In HSE06 and r²SCAN an atom over 5 Å away moves by over 0.4 Å between the ends, so the energies may include a change in the stack itself. In HSE06 the path dips at least 0.09 eV under its start on that side of the top, so the barrier from that dip is higher.", "HSE06": 1.08, "HISS": 0.87, "r²SCAN": 1.19, "r²SCAN+rVV10": 1.2, "RPBE": 1.84}, {"member": "an H atom", "note": "The step is Si–Si + a free H atom → Si• + H–Si, or a bridge of H. In HSE06 an atom over 5 Å away moves by over 0.4 Å between the ends, so the energies may include a change in the stack itself. In r²SCAN the start lies under 0.03 eV below the top, and so is hardly a minimum.", "HSE06": 0.04, "HISS": 0.05, "LC-ωPBE": 0.05, "r²SCAN": 0.0, "r²SCAN+rVV10": 0.01, "RPBE": 0.04}], "agreement": {"margin": 0.05, "all methods": {"on_each_member's_sign": {"agree": 6, "disagree": 0, "too_close_to_tell": 1}, "on_each_pair's_order": {"agree": 15, "disagree": 6}}, "HISS against HSE06": {"on_each_member's_sign": {"agree": 6, "disagree": 0, "too_close_to_tell": 1}, "on_each_pair's_order": {"agree": 19, "disagree": 0, "too_close_to_tell": 2}, "mean_difference": 0.0186, "mean_absolute_difference_as_percent_of_the_mean_size": 9.3, "mean_absolute_difference_in_changes_between_members_as_percent_of_their_mean_size": 24.3}, "r²SCAN against HSE06": {"on_each_member's_sign": {"agree": 6, "disagree": 0, "too_close_to_tell": 1}, "on_each_pair's_order": {"agree": 18, "disagree": 0, "too_close_to_tell": 3}, "mean_difference": -0.01, "mean_absolute_difference_as_percent_of_the_mean_size": 4.4, "mean_absolute_difference_in_changes_between_members_as_percent_of_their_mean_size": 10.7}, "r²SCAN+rVV10 against HSE06": {"on_each_member's_sign": {"agree": 5, "disagree": 0, "too_close_to_tell": 1}, "on_each_pair's_order": {"agree": 12, "disagree": 0, "too_close_to_tell": 3}, "mean_difference": 0.00167, "mean_absolute_difference_as_percent_of_the_mean_size": 5.1, "mean_absolute_difference_in_changes_between_members_as_percent_of_their_mean_size": 14.3}, "RPBE against HSE06": {"on_each_member's_sign": {"agree": 5, "disagree": 0, "too_close_to_tell": 1}, "on_each_pair's_order": {"agree": 9, "disagree": 4, "too_close_to_tell": 2}, "mean_difference": 0.268, "mean_absolute_difference_as_percent_of_the_mean_size": 24.1, "mean_absolute_difference_in_changes_between_members_as_percent_of_their_mean_size": 65.8}}}, {"quantity": "the reverse barrier, in eV", "methods_and_checks": [{"for": ["H that leaves"], "about": "Plane-wave PAW DFT, with waves that fade out about a cutoff of 510 eV and end at 561, the one k-point (¼, ¼, ¼) and 0.01 eV of Gaussian smearing. A learned potential proposed each route, and r²SCAN and HSE06 each relaxed its ends and its elastic band, unless a member's note says otherwise. The other hybrids are single points on HSE06's path, and the other functionals on r²SCAN's. Each member has its own lowest route, so the partner atoms can differ, as well as what the series changes. A route has a start and an end. Each is this route's own local minimum, with the reactants or the products side by side, and their lowest form can lie well under it. Against 10 measured activation energies of H₂'s reaction with dangling bonds and of the H's loss, with zero-point terms, HSE06 was 0.35 eV off on average (16% of their size). That missed our marks, but beat predicting no change between like cases. The others' mean misses were: HISS 0.36 eV (17%), r²SCAN 0.39 eV (18%). At the Si and Ge of a channel, its barriers counted from H₂ in the gas were on average 0.33 eV too low (21%), and its energies to free an H atom 0.48 eV too high (18%). Some of the measured barriers count from H₂ dissolved in the oxide, which could move that first error by 0.1 eV (6%) either way. Those are all in Si, SiGe, SiC or SiO₂, and no other material's, passivant's or step's energy was checked. On SiO₂ on strained Si₀.₇₅Ge₀.₂₅(001): The disorder of so small a cell leaves a built-in field of about 0.5 V/nm in the film, in HSE06, which shifts its levels with depth. The alloy's order has two planes of pure Si and two of half Ge in turn, which a trend with depth will follow. The three planes beside interface 2 have no Ge."}, {"for": ["HCl", "HF", "H₂", "H₂O", "NH₃", "an H atom"], "about": "Plane-wave PAW DFT, with waves that fade out about a cutoff of 510 eV and end at 561, the one k-point (¼, ¼, ¼) and 0.01 eV of Gaussian smearing. A learned potential proposed each route, and r²SCAN and HSE06 each relaxed its ends and its elastic band, unless a member's note says otherwise. The other hybrids are single points on HSE06's path, and the other functionals on r²SCAN's. Each member has its own lowest route, so the partner atoms can differ, as well as what the series changes. A route has a start and an end. Each is this route's own local minimum, with the reactants or the products side by side, and their lowest form can lie well under it. A site alone was relaxed once from the clean stack's structure, with no search for lower forms. Against 10 measured activation energies of H₂'s reaction with dangling bonds and of the H's loss, with zero-point terms, HSE06 was 0.35 eV off on average (16% of their size). That missed our marks, but beat predicting no change between like cases. The others' mean misses were: HISS 0.36 eV (17%), r²SCAN 0.39 eV (18%). At the Si and Ge of a channel, its barriers counted from H₂ in the gas were on average 0.33 eV too low (21%), and its energies to free an H atom 0.48 eV too high (18%). Some of the measured barriers count from H₂ dissolved in the oxide, which could move that first error by 0.1 eV (6%) either way. Those are all in Si, SiGe, SiC or SiO₂, and no other material's, passivant's or step's energy was checked. On SiO₂ on strained Si₀.₇₅Ge₀.₂₅(001): The disorder of so small a cell leaves a built-in field of about 0.5 V/nm in the film, in HSE06, which shifts its levels with depth. The alloy's order has two planes of pure Si and two of half Ge in turn, which a trend with depth will follow. The three planes beside interface 2 have no Ge."}], "members": [{"member": "H that leaves", "note": "The step is Si–H–Si → Si–Si + H on a nearby anion, in a cell of charge +1. In r²SCAN another route's end, with the products placed otherwise, lies 0.29 eV under this one's, so the barrier from there is that much higher.", "HSE06": 1.51, "HISS": 1.59, "r²SCAN": 1.42}, {"member": "HCl", "note": "The step is Si–Si + HCl → Si–Cl + H–Si. In HSE06 and r²SCAN the program warned that an end may lie above its minimum, which would make the barrier from it too low. In HSE06 and r²SCAN an atom over 5 Å away moves by over 0.4 Å between the ends, so the energies may include a change in the stack itself. In HSE06 the path passes a well of at least 0.64 eV, so it is more than one step, and only one of its tops was climbed. In r²SCAN the path passes a well of at least 0.56 eV, so it is more than one step, and only one of its tops was climbed. In r²SCAN another route's start, with the reactants placed otherwise, lies 0.05 eV under this one's, so the barrier from there is that much higher.", "HSE06": 2.81, "HISS": 3.13, "r²SCAN": 2.67, "r²SCAN+rVV10": 2.64, "RPBE": 2.34}, {"member": "HF", "note": "The step is Si–Si + HF → Si–F + H–Si. In HSE06 the program warned that an end may lie above its minimum, which would make the barrier from it too low. In r²SCAN another route's start, with the reactants placed otherwise, lies 0.24 eV under this one's, so the barrier from there is that much higher.", "HSE06": 3.87, "HISS": 4.35, "r²SCAN": 3.76, "r²SCAN+rVV10": 3.72, "RPBE": 3.09}, {"member": "H₂", "note": "The step is Si–Si + H₂ → Si–H + H–Si.", "HSE06": 3.54, "HISS": 3.99, "r²SCAN": 3.39, "r²SCAN+rVV10": 3.35, "RPBE": 2.89}, {"member": "H₂O", "note": "The step is Si–Si + H₂O → Si–OH + H–Si.", "HSE06": 3.11, "HISS": 3.4, "r²SCAN": 3.16, "r²SCAN+rVV10": 3.11, "RPBE": 2.88}, {"member": "NH₃", "note": "The step is Si–Si + NH₃ → Si–NH₂ + H–Si. In HSE06 and r²SCAN the program warned that an end may lie above its minimum, which would make the barrier from it too low. In HSE06 and r²SCAN an atom over 5 Å away moves by over 0.4 Å between the ends, so the energies may include a change in the stack itself. In HSE06 the path dips at least 0.09 eV under its start on that side of the top, so the barrier from that dip is higher.", "HSE06": 2.21, "HISS": 2.44, "r²SCAN": 2.26, "r²SCAN+rVV10": 2.21, "RPBE": 2.06}, {"member": "an H atom", "note": "The step is Si–Si + a free H atom → Si• + H–Si, or a bridge of H. In HSE06 an atom over 5 Å away moves by over 0.4 Å between the ends, so the energies may include a change in the stack itself. In r²SCAN the start lies under 0.03 eV below the top, and so is hardly a minimum.", "HSE06": 1.78, "HISS": 2.09, "LC-ωPBE": 2.26, "r²SCAN": 1.71, "r²SCAN+rVV10": 1.65, "RPBE": 1.13}], "agreement": {"margin": 0.05, "all methods": {"on_each_member's_sign": {"agree": 7, "disagree": 0}, "on_each_pair's_order": {"agree": 20, "disagree": 0, "too_close_to_tell": 1}}, "HISS against HSE06": {"on_each_member's_sign": {"agree": 7, "disagree": 0}, "on_each_pair's_order": {"agree": 21, "disagree": 0}, "mean_difference": 0.309, "mean_absolute_difference_as_percent_of_the_mean_size": 11.5, "mean_absolute_difference_in_changes_between_members_as_percent_of_their_mean_size": 14.5}, "r²SCAN against HSE06": {"on_each_member's_sign": {"agree": 7, "disagree": 0}, "on_each_pair's_order": {"agree": 21, "disagree": 0}, "mean_difference": -0.0657, "mean_absolute_difference_as_percent_of_the_mean_size": 3.5, "mean_absolute_difference_in_changes_between_members_as_percent_of_their_mean_size": 8.9}, "r²SCAN+rVV10 against HSE06": {"on_each_member's_sign": {"agree": 6, "disagree": 0}, "on_each_pair's_order": {"agree": 15, "disagree": 0}, "mean_difference": -0.107, "mean_absolute_difference_as_percent_of_the_mean_size": 3.7, "mean_absolute_difference_in_changes_between_members_as_percent_of_their_mean_size": 10.0}, "RPBE against HSE06": {"on_each_member's_sign": {"agree": 6, "disagree": 0}, "on_each_pair's_order": {"agree": 14, "disagree": 0, "too_close_to_tell": 1}, "mean_difference": -0.488, "mean_absolute_difference_as_percent_of_the_mean_size": 16.9, "mean_absolute_difference_in_changes_between_members_as_percent_of_their_mean_size": 31.1}}}, {"quantity": "the reaction energy, in eV", "methods_and_checks": [{"for": ["H that leaves"], "about": "Plane-wave PAW DFT, with waves that fade out about a cutoff of 510 eV and end at 561, the one k-point (¼, ¼, ¼) and 0.01 eV of Gaussian smearing. A learned potential proposed each route, and r²SCAN and HSE06 each relaxed its ends and its elastic band, unless a member's note says otherwise. The other hybrids are single points on HSE06's path, and the other functionals on r²SCAN's. Each member has its own lowest route, so the partner atoms can differ, as well as what the series changes. A route has a start and an end. Each is this route's own local minimum, with the reactants or the products side by side, and their lowest form can lie well under it. Against 10 measured activation energies of H₂'s reaction with dangling bonds and of the H's loss, with zero-point terms, HSE06 was 0.35 eV off on average (16% of their size). That missed our marks, but beat predicting no change between like cases. The others' mean misses were: HISS 0.36 eV (17%), r²SCAN 0.39 eV (18%). At the Si and Ge of a channel, its barriers counted from H₂ in the gas were on average 0.33 eV too low (21%), and its energies to free an H atom 0.48 eV too high (18%). Some of the measured barriers count from H₂ dissolved in the oxide, which could move that first error by 0.1 eV (6%) either way. Those are all in Si, SiGe, SiC or SiO₂, and no other material's, passivant's or step's energy was checked. On SiO₂ on strained Si₀.₇₅Ge₀.₂₅(001): The disorder of so small a cell leaves a built-in field of about 0.5 V/nm in the film, in HSE06, which shifts its levels with depth. The alloy's order has two planes of pure Si and two of half Ge in turn, which a trend with depth will follow. The three planes beside interface 2 have no Ge."}, {"for": ["HCl", "HF", "H₂", "H₂O", "NH₃", "an H atom"], "about": "Plane-wave PAW DFT, with waves that fade out about a cutoff of 510 eV and end at 561, the one k-point (¼, ¼, ¼) and 0.01 eV of Gaussian smearing. A learned potential proposed each route, and r²SCAN and HSE06 each relaxed its ends and its elastic band, unless a member's note says otherwise. The other hybrids are single points on HSE06's path, and the other functionals on r²SCAN's. Each member has its own lowest route, so the partner atoms can differ, as well as what the series changes. A route has a start and an end. Each is this route's own local minimum, with the reactants or the products side by side, and their lowest form can lie well under it. A site alone was relaxed once from the clean stack's structure, with no search for lower forms. Against 10 measured activation energies of H₂'s reaction with dangling bonds and of the H's loss, with zero-point terms, HSE06 was 0.35 eV off on average (16% of their size). That missed our marks, but beat predicting no change between like cases. The others' mean misses were: HISS 0.36 eV (17%), r²SCAN 0.39 eV (18%). At the Si and Ge of a channel, its barriers counted from H₂ in the gas were on average 0.33 eV too low (21%), and its energies to free an H atom 0.48 eV too high (18%). Some of the measured barriers count from H₂ dissolved in the oxide, which could move that first error by 0.1 eV (6%) either way. Those are all in Si, SiGe, SiC or SiO₂, and no other material's, passivant's or step's energy was checked. On SiO₂ on strained Si₀.₇₅Ge₀.₂₅(001): The disorder of so small a cell leaves a built-in field of about 0.5 V/nm in the film, in HSE06, which shifts its levels with depth. The alloy's order has two planes of pure Si and two of half Ge in turn, which a trend with depth will follow. The three planes beside interface 2 have no Ge."}], "members": [{"member": "H that leaves", "note": "The step is Si–H–Si → Si–Si + H on a nearby anion, in a cell of charge +1. In r²SCAN another route's end, with the products placed otherwise, lies 0.29 eV under this one's, so the barrier from there is that much higher.", "HSE06": 0.95, "HISS": 1.17, "r²SCAN": 1.04}, {"member": "HCl", "note": "The step is Si–Si + HCl → Si–Cl + H–Si. In HSE06 and r²SCAN the program warned that an end may lie above its minimum, which would make the barrier from it too low. In HSE06 and r²SCAN an atom over 5 Å away moves by over 0.4 Å between the ends, so the energies may include a change in the stack itself. In HSE06 the path passes a well of at least 0.64 eV, so it is more than one step, and only one of its tops was climbed. In r²SCAN the path passes a well of at least 0.56 eV, so it is more than one step, and only one of its tops was climbed. In r²SCAN another route's start, with the reactants placed otherwise, lies 0.05 eV under this one's, so the barrier from there is that much higher.", "HSE06": -1.41, "HISS": -1.69, "r²SCAN": -1.36, "r²SCAN+rVV10": -1.31, "RPBE": -0.85}, {"member": "HF", "note": "The step is Si–Si + HF → Si–F + H–Si. In HSE06 the program warned that an end may lie above its minimum, which would make the barrier from it too low. In r²SCAN another route's start, with the reactants placed otherwise, lies 0.24 eV under this one's, so the barrier from there is that much higher.", "HSE06": -2.58, "HISS": -3.01, "r²SCAN": -2.55, "r²SCAN+rVV10": -2.49, "RPBE": -1.81}, {"member": "H₂", "note": "The step is Si–Si + H₂ → Si–H + H–Si.", "HSE06": -1.84, "HISS": -2.19, "r²SCAN": -1.72, "r²SCAN+rVV10": -1.66, "RPBE": -1.14}, {"member": "H₂O", "note": "The step is Si–Si + H₂O → Si–OH + H–Si.", "HSE06": -1.77, "HISS": -2.2, "r²SCAN": -1.75, "r²SCAN+rVV10": -1.7, "RPBE": -0.81}, {"member": "NH₃", "note": "The step is Si–Si + NH₃ → Si–NH₂ + H–Si. In HSE06 and r²SCAN the program warned that an end may lie above its minimum, which would make the barrier from it too low. In HSE06 and r²SCAN an atom over 5 Å away moves by over 0.4 Å between the ends, so the energies may include a change in the stack itself. In HSE06 the path dips at least 0.09 eV under its start on that side of the top, so the barrier from that dip is higher.", "HSE06": -1.13, "HISS": -1.57, "r²SCAN": -1.06, "r²SCAN+rVV10": -1.01, "RPBE": -0.22}, {"member": "an H atom", "note": "The step is Si–Si + a free H atom → Si• + H–Si, or a bridge of H. In HSE06 an atom over 5 Å away moves by over 0.4 Å between the ends, so the energies may include a change in the stack itself. In r²SCAN the start lies under 0.03 eV below the top, and so is hardly a minimum.", "HSE06": -1.74, "HISS": -2.04, "LC-ωPBE": -2.21, "r²SCAN": -1.7, "r²SCAN+rVV10": -1.64, "RPBE": -1.09}], "agreement": {"margin": 0.05, "all methods": {"on_each_member's_sign": {"agree": 7, "disagree": 0}, "on_each_pair's_order": {"agree": 17, "disagree": 1, "too_close_to_tell": 3}}, "HISS against HSE06": {"on_each_member's_sign": {"agree": 7, "disagree": 0}, "on_each_pair's_order": {"agree": 19, "disagree": 0, "too_close_to_tell": 2}, "mean_difference": -0.287, "mean_absolute_difference_as_percent_of_the_mean_size": 21.5, "mean_absolute_difference_in_changes_between_members_as_percent_of_their_mean_size": 19.5}, "r²SCAN against HSE06": {"on_each_member's_sign": {"agree": 7, "disagree": 0}, "on_each_pair's_order": {"agree": 18, "disagree": 0, "too_close_to_tell": 3}, "mean_difference": 0.06, "mean_absolute_difference_as_percent_of_the_mean_size": 3.7, "mean_absolute_difference_in_changes_between_members_as_percent_of_their_mean_size": 3.6}, "r²SCAN+rVV10 against HSE06": {"on_each_member's_sign": {"agree": 6, "disagree": 0}, "on_each_pair's_order": {"agree": 12, "disagree": 0, "too_close_to_tell": 3}, "mean_difference": 0.11, "mean_absolute_difference_as_percent_of_the_mean_size": 6.3, "mean_absolute_difference_in_changes_between_members_as_percent_of_their_mean_size": 7.5}, "RPBE against HSE06": {"on_each_member's_sign": {"agree": 6, "disagree": 0}, "on_each_pair's_order": {"agree": 12, "disagree": 0, "too_close_to_tell": 3}, "mean_difference": 0.758, "mean_absolute_difference_as_percent_of_the_mean_size": 43.5, "mean_absolute_difference_in_changes_between_members_as_percent_of_their_mean_size": 33.3}}}, {"quantity": "the top's height over the separated reactants, with the site neutral, any molecule in the gas and any carrier at the band edge of Si₀.₇₅Ge₀.₂₅, in eV", "methods_and_checks": ["Plane-wave PAW DFT, with waves that fade out about a cutoff of 510 eV and end at 561, the one k-point (¼, ¼, ¼) and 0.01 eV of Gaussian smearing. A learned potential proposed each route, and r²SCAN and HSE06 each relaxed its ends and its elastic band, unless a member's note says otherwise. The other hybrids are single points on HSE06's path, and the other functionals on r²SCAN's. Each member has its own lowest route, so the partner atoms can differ, as well as what the series changes. A route has a start and an end. Each is this route's own local minimum, with the reactants or the products side by side, and their lowest form can lie well under it. A site alone was relaxed once from the clean stack's structure, with no search for lower forms. Against 10 measured activation energies of H₂'s reaction with dangling bonds and of the H's loss, with zero-point terms, HSE06 was 0.35 eV off on average (16% of their size). That missed our marks, but beat predicting no change between like cases. The others' mean misses were: HISS 0.36 eV (17%), r²SCAN 0.39 eV (18%). At the Si and Ge of a channel, its barriers counted from H₂ in the gas were on average 0.33 eV too low (21%), and its energies to free an H atom 0.48 eV too high (18%). Some of the measured barriers count from H₂ dissolved in the oxide, which could move that first error by 0.1 eV (6%) either way. Those are all in Si, SiGe, SiC or SiO₂, and no other material's, passivant's or step's energy was checked. On SiO₂ on strained Si₀.₇₅Ge₀.₂₅(001): The disorder of so small a cell leaves a built-in field of about 0.5 V/nm in the film, in HSE06, which shifts its levels with depth. The alloy's order has two planes of pure Si and two of half Ge in turn, which a trend with depth will follow. The three planes beside interface 2 have no Ge."], "members": [{"member": "HCl", "note": "The step is Si–Si + HCl → Si–Cl + H–Si. In HSE06 and r²SCAN the program warned that an end may lie above its minimum, which would make the barrier from it too low. In HSE06 and r²SCAN an atom over 5 Å away moves by over 0.4 Å between the ends, so the energies may include a change in the stack itself. In HSE06 the path passes a well of at least 0.64 eV, so it is more than one step, and only one of its tops was climbed. In r²SCAN the path passes a well of at least 0.56 eV, so it is more than one step, and only one of its tops was climbed. In r²SCAN another route's start, with the reactants placed otherwise, lies 0.05 eV under this one's, so the barrier from there is that much higher.", "HSE06": 1.71, "HISS": 1.68, "r²SCAN": 1.36, "r²SCAN+rVV10": 1.1, "RPBE": 2.25}, {"member": "HF", "note": "The step is Si–Si + HF → Si–F + H–Si. In HSE06 the program warned that an end may lie above its minimum, which would make the barrier from it too low. In r²SCAN another route's start, with the reactants placed otherwise, lies 0.24 eV under this one's, so the barrier from there is that much higher.", "HSE06": 1.46, "HISS": 1.46, "r²SCAN": 1.16, "r²SCAN+rVV10": 1.03, "RPBE": 1.85}, {"member": "H₂", "note": "The step is Si–Si + H₂ → Si–H + H–Si.", "HSE06": 2.33, "HISS": 2.37, "r²SCAN": 2.22, "r²SCAN+rVV10": 2.14, "RPBE": 2.7}, {"member": "H₂O", "note": "The step is Si–Si + H₂O → Si–OH + H–Si.", "HSE06": 1.17, "HISS": 0.96, "r²SCAN": 1.04, "r²SCAN+rVV10": 0.85, "RPBE": 2.2}, {"member": "NH₃", "note": "The step is Si–Si + NH₃ → Si–NH₂ + H–Si. In HSE06 and r²SCAN the program warned that an end may lie above its minimum, which would make the barrier from it too low. In HSE06 and r²SCAN an atom over 5 Å away moves by over 0.4 Å between the ends, so the energies may include a change in the stack itself. In HSE06 the path dips at least 0.09 eV under its start on that side of the top, so the barrier from that dip is higher.", "HSE06": 0.92, "HISS": 0.68, "r²SCAN": 0.81, "r²SCAN+rVV10": 0.58, "RPBE": 2.04}, {"member": "an H atom", "note": "The step is Si–Si + a free H atom → Si• + H–Si, or a bridge of H. In HSE06 an atom over 5 Å away moves by over 0.4 Å between the ends, so the energies may include a change in the stack itself. In r²SCAN the start lies under 0.03 eV below the top, and so is hardly a minimum.", "HSE06": 0.07, "HISS": 0.07, "LC-ωPBE": 0.08, "r²SCAN": -0.08, "r²SCAN+rVV10": -0.15, "RPBE": 0.15}], "agreement": {"margin": 0.05, "all methods": {"on_each_member's_sign": {"agree": 5, "disagree": 1}, "on_each_pair's_order": {"agree": 12, "disagree": 2, "too_close_to_tell": 1}}, "HISS against HSE06": {"on_each_member's_sign": {"agree": 6, "disagree": 0}, "on_each_pair's_order": {"agree": 15, "disagree": 0}, "mean_difference": -0.0733, "mean_absolute_difference_as_percent_of_the_mean_size": 6.8, "mean_absolute_difference_in_changes_between_members_as_percent_of_their_mean_size": 14.8}, "r²SCAN against HSE06": {"on_each_member's_sign": {"agree": 5, "disagree": 1}, "on_each_pair's_order": {"agree": 15, "disagree": 0}, "mean_difference": -0.192, "mean_absolute_difference_as_percent_of_the_mean_size": 15.0, "mean_absolute_difference_in_changes_between_members_as_percent_of_their_mean_size": 12.8}, "r²SCAN+rVV10 against HSE06": {"on_each_member's_sign": {"agree": 5, "disagree": 1}, "on_each_pair's_order": {"agree": 15, "disagree": 0}, "mean_difference": -0.352, "mean_absolute_difference_as_percent_of_the_mean_size": 27.5, "mean_absolute_difference_in_changes_between_members_as_percent_of_their_mean_size": 19.7}, "RPBE against HSE06": {"on_each_member's_sign": {"agree": 6, "disagree": 0}, "on_each_pair's_order": {"agree": 12, "disagree": 2, "too_close_to_tell": 1}, "mean_difference": 0.588, "mean_absolute_difference_as_percent_of_the_mean_size": 46.1, "mean_absolute_difference_in_changes_between_members_as_percent_of_their_mean_size": 52.5}}}]}